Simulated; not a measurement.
{"formula": "Ca2Co(CN)2", "space_group": "Ibam", "property": "band gap", "method": {"name": "HSE06, without phonons or spin–orbit coupling", "program": "dft", "known_error": "In our tests HSE06 and r²SCAN disagreed on which magnets are half-metals, as on Co₂MnSi and Co₂FeSi, and we have no test of one spin's gap against measurement."}, "notes": ["HSE06 exaggerates a metal's splitting of the spins, and can make a half-metal of one that really has no such gap, or no moments.", "The calculation keeps the crystal's symmetry, so it could miss a gap that needs orbitals or charges to order, or atoms to pair.", "The remaining notes are on the crystal's structure and ground state.", "Without a U, r²SCAN can turn an insulating salt or complex with moments into a metal.", "r²SCAN puts the magnetic metals Cr, Fe and Co too low in energy beside many of their compounds, so this crystal's energy above the hull may be too high."], "caution": "Some of these results are doubtful; see the notes after them.", "values": {"band_gap_eV": 0.0, "gap_of_one_spin_eV": 1.13, "sizes_of_the_largest_moments_within_atomic_spheres_μB": {"Co": 1.12}}, "structure": {"cell": {"a": 7.292, "b": 9.79, "c": 4.904}, "sites": [["Ca", "8j", 0.1594, 0.3512, 0], ["Co", "4a", 0, 0, 0.25], ["C", "8j", 0.1701, 0.0761, 0], ["N", "8j", 0.1655, 0.6245, 0]], "relaxed_in": "r²SCAN", "starting_structure": "a calculated one, made by putting other elements into a structure from the Materials Project or the Crystallography Open Database and relaxing it with the learned potential PET-OMat"}, "ground_state": {"method": "r²SCAN", "program": "dft", "energy_above_hull_meV_per_atom": 9, "band_gap_eV": 0.0, "magnetic_order": "ferromagnetic", "kind_of_order_is_decided_in_this_method": false}, "notes_on_the_results": {"notes": ["It is a half-metal in HSE06: the minority spin has a gap of 1.13 eV, with the Fermi level about 0.8 eV above the gap's lower edge.", "The moments change markedly in HSE06: one on Co is 1.12 μB, against 0.09 μB in r²SCAN.", "In r²SCAN it isn't a half-metal.", "HSE06's run for the gap ends with other moments than the ground state's: the net moment per formula unit goes from 0.29 to 1.00 μB and the moment on one Co goes from 0.09 to 1.12 μB.", "The remaining notes are on the crystal's structure and ground state.", "The magnetic order is undecided, since the lowest states are too close to rank with confidence. DFT often gives a metal weak moments that the real one lacks, so this one's may not be real."]}, "run_times": {"this_property": ["HSE06 single point with band energies, 2 runs (14 atoms, 108 k-points, bands at 9 k-points, spin-polarised): 96 s to 2.2 min each on 16 vCPUs (AMD EPYC).", "PBEsol+U single point, 4 runs (14 atoms, 3×3×3 k-mesh, spin-polarised): 9 to 12 s each on 4 vCPUs, summing to 43 s.", "PBEsol+U search for the lowest filling of the orbitals (14 atoms, 3×3×3 k-mesh, spin-polarised, light settings): 44 s on 4 vCPUs (AMD EPYC).", "Together these used 66 vCPU-minutes."]}}